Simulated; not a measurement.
{"series": "Ions by the loss of F from SiHFClₙ, in the gas", "what_changes": "the number of Cl ligands, n", "about": "These values are gathered from the members' own records, and the series may have further members that aren't given here. A pair of members is compared in the methods that have both. The methods disagree on it if two put it in opposite orders, each by more than any stated margin, and it's otherwise too close to tell if one is within that margin. Signs are counted likewise. A percentage is null where the mean size is within the margin. Agreement between methods doesn't show that they're right.", "quantities": [{"quantity": "the threshold at 0 K of dissociative attachment, with the electron on what is lost, in eV", "methods_and_checks": ["A threshold is the least energy that an electron has to bring for the parts at rest, with no barrier or resonance calculated, and a negative one means that the step gives out energy. Single points in PySCF, in a triple-zeta basis with diffuse functions (quadruple zeta for CCSD(T)), on ωB97X-D3(BJ) structures, with a shared spin–orbit shift and, unless the value is vertical, zero-point energy. A member may never have been made. Each ion has the lowest form that any start reached. Other isomers weren't searched for, and may lie lower. Thresholds of attachment aren't checked against measurements."], "members": [{"member": "e⁻ + SiHF → SiH + F⁻", "ωB97M-V": 2.88, "PBE0-D3(BJ)": 2.73, "r²SCAN-D4": 2.76, "B2GP-PLYP-D3(BJ)": 2.75, "CCSD(T)": 2.82}, {"member": "e⁻ + SiHFCl → SiHCl + F⁻", "ωB97M-V": 1.64, "PBE0-D3(BJ)": 1.92, "r²SCAN-D4": 2.11, "B2GP-PLYP-D3(BJ)": 1.8, "CCSD(T)": 1.76}, {"member": "e⁻ + SiHFCl2 → SiHCl2 + F⁻", "ωB97M-V": 3.33, "PBE0-D3(BJ)": 3.15, "r²SCAN-D4": 3.19, "B2GP-PLYP-D3(BJ)": 3.23, "CCSD(T)": 3.35}], "agreement": {"margin": 0.05, "all methods": {"on_each_member's_sign": {"agree": 3, "disagree": 0}, "on_each_pair's_order": {"agree": 3, "disagree": 0}}, "PBE0-D3(BJ) against ωB97M-V": {"on_each_member's_sign": {"agree": 3, "disagree": 0}, "on_each_pair's_order": {"agree": 3, "disagree": 0}, "mean_difference": -0.0167, "mean_absolute_difference_as_percent_of_the_mean_size": 7.8, "mean_absolute_difference_in_changes_between_members_as_percent_of_their_mean_size": 27.2}, "r²SCAN-D4 against ωB97M-V": {"on_each_member's_sign": {"agree": 3, "disagree": 0}, "on_each_pair's_order": {"agree": 3, "disagree": 0}, "mean_difference": 0.07, "mean_absolute_difference_as_percent_of_the_mean_size": 9.3, "mean_absolute_difference_in_changes_between_members_as_percent_of_their_mean_size": 36.1}, "B2GP-PLYP-D3(BJ) against ωB97M-V": {"on_each_member's_sign": {"agree": 3, "disagree": 0}, "on_each_pair's_order": {"agree": 3, "disagree": 0}, "mean_difference": -0.0233, "mean_absolute_difference_as_percent_of_the_mean_size": 5.0, "mean_absolute_difference_in_changes_between_members_as_percent_of_their_mean_size": 17.2}, "CCSD(T) against ωB97M-V": {"on_each_member's_sign": {"agree": 3, "disagree": 0}, "on_each_pair's_order": {"agree": 3, "disagree": 0}, "mean_difference": 0.0267, "mean_absolute_difference_as_percent_of_the_mean_size": 2.5, "mean_absolute_difference_in_changes_between_members_as_percent_of_their_mean_size": 10.7}}}, {"quantity": "the threshold at 0 K of dissociative ionisation, in eV", "methods_and_checks": ["A threshold is the least energy that an electron has to bring for the parts at rest, with no barrier or resonance calculated, and a negative one means that the step gives out energy. Single points in PySCF, in a triple-zeta basis with diffuse functions (quadruple zeta for CCSD(T)), on ωB97X-D3(BJ) structures, with a shared spin–orbit shift and, unless the value is vertical, zero-point energy. A member may never have been made. Each ion has the lowest form that any start reached. Other isomers weren't searched for, and may lie lower. The check that follows covers only the members that are marked as within it. On 16 measured thresholds of dissociative ionisation (of halomethanes, three hydrides and three carbonyls), ωB97M-V is off by a mean of 0.25 eV (2.1%), which passes the limit of 3% that was set beforehand, as do its trends."], "members": [{"member": "e⁻ + SiHF → SiH⁺ + F + 2 e⁻", "ωB97M-V": 13.95, "PBE0-D3(BJ)": 14.03, "r²SCAN-D4": 14.26, "B2GP-PLYP-D3(BJ)": 13.97, "CCSD(T)": 14.08}, {"member": "e⁻ + SiHFCl → SiHCl⁺ + F + 2 e⁻", "ωB97M-V": 14.11, "PBE0-D3(BJ)": 14.14, "r²SCAN-D4": 14.28, "B2GP-PLYP-D3(BJ)": 14.16, "CCSD(T)": 14.27}, {"member": "e⁻ + SiHFCl2 → SiHCl2⁺ + F + 2 e⁻", "ωB97M-V": 14.35, "PBE0-D3(BJ)": 14.26, "r²SCAN-D4": 14.4, "B2GP-PLYP-D3(BJ)": 14.34, "CCSD(T)": 14.47}], "agreement": {"margin": 0.05, "all methods": {"on_each_member's_sign": {"agree": 3, "disagree": 0}, "on_each_pair's_order": {"agree": 2, "disagree": 0, "too_close_to_tell": 1}}, "PBE0-D3(BJ) against ωB97M-V": {"on_each_member's_sign": {"agree": 3, "disagree": 0}, "on_each_pair's_order": {"agree": 3, "disagree": 0}, "mean_difference": 0.00667, "mean_absolute_difference_as_percent_of_the_mean_size": 0.5, "mean_absolute_difference_in_changes_between_members_as_percent_of_their_mean_size": 42.5}, "r²SCAN-D4 against ωB97M-V": {"on_each_member's_sign": {"agree": 3, "disagree": 0}, "on_each_pair's_order": {"agree": 2, "disagree": 0, "too_close_to_tell": 1}, "mean_difference": 0.177, "mean_absolute_difference_as_percent_of_the_mean_size": 1.2, "mean_absolute_difference_in_changes_between_members_as_percent_of_their_mean_size": 65.0}, "B2GP-PLYP-D3(BJ) against ωB97M-V": {"on_each_member's_sign": {"agree": 3, "disagree": 0}, "on_each_pair's_order": {"agree": 3, "disagree": 0}, "mean_difference": 0.02, "mean_absolute_difference_as_percent_of_the_mean_size": 0.2, "mean_absolute_difference_in_changes_between_members_as_percent_of_their_mean_size": 15.0}, "CCSD(T) against ωB97M-V": {"on_each_member's_sign": {"agree": 3, "disagree": 0}, "on_each_pair's_order": {"agree": 3, "disagree": 0}, "mean_difference": 0.137, "mean_absolute_difference_as_percent_of_the_mean_size": 1.0, "mean_absolute_difference_in_changes_between_members_as_percent_of_their_mean_size": 10.0}}}, {"quantity": "the threshold at 0 K of dissociative attachment, with the electron on what remains, in eV", "methods_and_checks": ["A threshold is the least energy that an electron has to bring for the parts at rest, with no barrier or resonance calculated, and a negative one means that the step gives out energy. Single points in PySCF, in a triple-zeta basis with diffuse functions (quadruple zeta for CCSD(T)), on ωB97X-D3(BJ) structures, with a shared spin–orbit shift and, unless the value is vertical, zero-point energy. A member may never have been made. Each ion has the lowest form that any start reached. Other isomers weren't searched for, and may lie lower. Thresholds of attachment aren't checked against measurements."], "members": [{"member": "e⁻ + SiHF → SiH⁻ + F", "ωB97M-V": 5.09, "PBE0-D3(BJ)": 4.61, "r²SCAN-D4": 4.59, "B2GP-PLYP-D3(BJ)": 4.96, "CCSD(T)": 4.91}, {"member": "e⁻ + SiHFCl → SiHCl⁻ + F", "ωB97M-V": 3.93, "PBE0-D3(BJ)": 3.85, "r²SCAN-D4": 4.02, "B2GP-PLYP-D3(BJ)": 4.03, "CCSD(T)": 3.97}, {"member": "e⁻ + SiHFCl2 → SiHCl2⁻ + F", "ωB97M-V": 4.24, "PBE0-D3(BJ)": 4.15, "r²SCAN-D4": 4.34, "B2GP-PLYP-D3(BJ)": 4.33, "CCSD(T)": 4.35}], "agreement": {"margin": 0.05, "all methods": {"on_each_member's_sign": {"agree": 3, "disagree": 0}, "on_each_pair's_order": {"agree": 3, "disagree": 0}}, "PBE0-D3(BJ) against ωB97M-V": {"on_each_member's_sign": {"agree": 3, "disagree": 0}, "on_each_pair's_order": {"agree": 3, "disagree": 0}, "mean_difference": -0.217, "mean_absolute_difference_as_percent_of_the_mean_size": 4.9, "mean_absolute_difference_in_changes_between_members_as_percent_of_their_mean_size": 34.5}, "r²SCAN-D4 against ωB97M-V": {"on_each_member's_sign": {"agree": 3, "disagree": 0}, "on_each_pair's_order": {"agree": 3, "disagree": 0}, "mean_difference": -0.103, "mean_absolute_difference_as_percent_of_the_mean_size": 5.2, "mean_absolute_difference_in_changes_between_members_as_percent_of_their_mean_size": 51.7}, "B2GP-PLYP-D3(BJ) against ωB97M-V": {"on_each_member's_sign": {"agree": 3, "disagree": 0}, "on_each_pair's_order": {"agree": 3, "disagree": 0}, "mean_difference": 0.02, "mean_absolute_difference_as_percent_of_the_mean_size": 2.4, "mean_absolute_difference_in_changes_between_members_as_percent_of_their_mean_size": 19.8}, "CCSD(T) against ωB97M-V": {"on_each_member's_sign": {"agree": 3, "disagree": 0}, "on_each_pair's_order": {"agree": 3, "disagree": 0}, "mean_difference": -0.01, "mean_absolute_difference_as_percent_of_the_mean_size": 2.5, "mean_absolute_difference_in_changes_between_members_as_percent_of_their_mean_size": 25.0}}}]}